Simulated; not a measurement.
{"formula": "Co2As", "space_group": "P-62m", "property": "magnetocrystalline anisotropy and orbital moments", "method": {"name": "r²SCAN with spin–orbit coupling, in the projected form, by second variation, summed by tetrahedra, without the spins' canting", "program": "dft", "known_error": "On 20 ferromagnetic metals in our tests, given their measured structures and orders, it had the measured easy direction for 16 and the anisotropy constant within a factor of two for 10, but another order can reverse its sign. r²SCAN has no unique form for spins that can tilt. On 60 random magnets with small cells, in the DFT code but with smearing, older PAW data and coarser k-meshes, the spin–orbit part in its multicollinear form, which we trust less, differed from the projected form's by a median of 21%, and had the other sign for 6."}, "notes": ["The anisotropy is for 0 K, and includes the dipolar energy. We haven't tested the orbital moments against measurements.", "The remaining notes are on the crystal's structure and ground state.", "A real form can lie above another if it is made at high pressure or temperature. DFT can also misrank two forms, as r²SCAN puts rutile above anatase, and hcp Co above bcc.", "r²SCAN puts the magnetic metals Cr, Fe and Co too low in energy beside many of their compounds, so one that has been made can seem unstable, most of all where that element is among its competing phases.", "r²SCAN can give a metal moments that are too large, or that the real one lacks, and can choose the wrong order."], "caution": "The crystal's structure or ground state is in some doubt; see the notes after the results.", "structure": {"cell": {"a": 11.763, "c": 3.637}, "sites": [["Co", "3f", 0.2042, 0, 0], ["Co", "3f", 0.688, 0, 0], ["Co", "3g", 0.3728, 0, 0.5], ["Co", "3g", 0.8732, 0, 0.5], ["Co", "6j", 0.1767, 0.455, 0], ["Co", "6k", 0.1735, 0.6258, 0.5], ["As", "1a", 0, 0, 0], ["As", "2c", "1/3", "2/3", 0], ["As", "3f", 0.4935, 0, 0], ["As", "6k", 0.1589, 0.8223, 0.5]], "relaxed_in": "r²SCAN", "starting_structure": "a measured one from the Crystallography Open Database"}, "values": {"anisotropy_constant_MJ_per_m3": -0.55, "anisotropy_energy_meV_per_magnetic_atom": -0.099, "easy_plane_at_right_angles_to": "c", "direction_is_clear_of_the_k_point_error": true, "field_that_turns_it_out_of_the_plane_T": 3.9, "spin_magnetisation_T": 0.36, "orbital_moments_μB": {"spins along c": {"Co1": 0.062, "Co2": 0.065, "Co3": 0.008, "Co4": 0.01, "Co5": -0.005, "Co6": 0.062, "As2": 0.002}, "spins along a": {"Co1": 0.07, "Co2": 0.067, "Co3": 0.019, "Co4": 0.017, "Co5": 0.0, "Co6": 0.053, "As2": 0.0}}}, "ground_state": {"method": "r²SCAN", "program": "dft", "energy_above_hull_meV_per_atom": 133, "magnetic_order": "ferrimagnetic"}, "notes_on_the_results": {"notes": ["In the calculated order, spins are parallel out to 2.93 Å, and opposed in all of the Co2–Co6 pairs at 3.08 Å and in all of the Co1–Co2 pairs at 3.23 Å. That leaves out the Co atoms with smaller moments. An element's sites are numbered as they come in the structure. The real crystal's pattern can be another.", "Spin–orbit coupling is added to the collinear state by second variation. In r²SCAN the spin moments within atomic spheres are Co1 1.67, Co2 −1.42, Co3 0.73, Co4 0.47, Co5 0.27, Co6 1.41 μB. The magnetic atoms are taken to be those of Co1, Co2, Co3 and Co6.", "The spins lie in the plane at right angles to c. Along c they cost 0.099 meV per magnetic atom more, so K = −0.55 MJ/m³, to within about 0.01 from the k-points and how they are summed.", "In meV per magnetic atom, the energy along a less that along c is made of −0.100 from spin–orbit coupling in second variation with smearing, −0.003 from removing the smearing and +0.003 from the dipolar fields between the atoms (without a sample's shape). Half the change in each element's spin–orbit energy is Co −0.079, As −0.021. That splits what two elements cause together equally between them, and would add up to the first part if second order were exact.", "Orbital moments are means over a site's atoms, projected on orthogonalised (Löwdin) atomic orbitals, in second variation, and positive where parallel to the atom's spin.", "As a magnet it has no easy axis, and so no magnetic hardness.", "The dipolar part is summed over the spin density of the run without spin–orbit coupling. It leaves out each atom's field on itself, taking an atom to be all the points that lie nearest to it.", "In its projected form, r²SCAN sees the spin density only along the direction that is being tested, so a tilt of the spins away from that direction has no exchange field. Symmetry lets the spins cant when they lie along some of these directions. The projected form leaves out the energy of that canting, which can exceed the whole anisotropy, and reverse its sign.", "The finest k-mesh has 1,280 points. The directions' energies are summed on it by tetrahedra, which have no smearing but converge more slowly with the k-mesh. The density, the spin and orbital moments and the elements' shares have a Gaussian smearing of 0.1 eV. The PAW data and the cutoff, of 561 eV, are the defaults of the DFT code.", "The remaining notes are on the crystal's structure and ground state.", "Another structure of this formula, one built by analogy with a form of Co₂P, in space group Pnma, lies 6 meV per atom below the crystal."]}, "run_times": {"this_property": ["r²SCAN single point (36 atoms, 160 k-points, spin-polarised): 2.9 min on 16 vCPUs (Intel Xeon).", "NumPy and SciPy, dipolar sum over the spin density: 28 s on 16 vCPUs (Intel Xeon).", "r²SCAN single point with force-theorem magnetic anisotropy, continued from the converged state (36 atoms, 160 k-points, 1,280-point k-mesh for the non-self-consistent bands, spin-polarised): 24 min on 16 vCPUs (Intel Xeon).", "Together these used 7.3 vCPU-hours."]}}